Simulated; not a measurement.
{"formula": "Cu2ZnSiS4", "space_group": "Pmn2_1", "property": "the gap, split-off energies, and Rashba and valley splittings of an insulator", "method": {"name": "a study of the band edges with spin–orbit coupling, starting from the crystal as relaxed in r²SCAN", "program": "dft", "settings": {"functional": "r2SCAN"}, "run_in": "r²SCAN with spin–orbit coupling", "as_run": ["The DFT code calculated the crystal again in r²SCAN with spin–orbit coupling, self-consistently and with no atom moved."], "in_general": "The DFT code finds the band edges self-consistently with spin–orbit coupling, on the ground state's structure. A Rashba or other linear coefficient is half the slope at which the spins' branches part, from where time reversal joins them. In r²SCAN, split-off energies lie typically 5% under the measurements in Carrier and Wei (arXiv:cond-mat/0403409). One giant Rashba splitting matches Sakano's photoemission (arXiv:1205.3005). The gaps are too narrow. The DFT code gives the levels and spins. Our own scripts take their differences and slopes, and take the crystal field out of a split-off energy by Hopfield's model."}, "notes": ["The DFT code calculated the crystal again in r²SCAN with spin–orbit coupling, self-consistently and with no atom moved."], "values": {"band_gap_with_spin–orbit_coupling_in_r²SCAN_in_eV": 1.79, "split-off_energy_of_the_valence_edge_in_r²SCAN_in_eV": null, "spin_splitting_at_the_valence_edge_in_r²SCAN_in_meV": 0, "linear_coefficient_of_the_valence_edge's_spin_splitting_in_r²SCAN_in_eV_Å": 0.07, "share_of_Rashba's_pattern_in_the_valence_edge's_spins_in_r²SCAN_in_%": 85, "share_of_the_valence_edge's_spins_on_one_axis_in_r²SCAN_in_%": 86, "overall_share_of_the_valence_edge's_spins_on_one_axis_in_r²SCAN_in_%": 86, "split-off_energy_of_the_conduction_edge_in_r²SCAN_in_eV": null, "spin_splitting_at_the_conduction_edge_in_r²SCAN_in_meV": 0, "linear_coefficient_of_the_conduction_edge's_spin_splitting_in_r²SCAN_in_eV_Å": 0.02, "share_of_Rashba's_pattern_in_the_conduction_edge's_spins_in_r²SCAN_in_%": 0, "share_of_the_conduction_edge's_spins_on_one_axis_in_r²SCAN_in_%": null, "overall_share_of_the_conduction_edge's_spins_on_one_axis_in_r²SCAN_in_%": null, "valley_splitting_of_the_valence_edge_in_r²SCAN_in_meV": 0}, "structure": {"cell": {"a": 7.311, "b": 6.41, "c": 6.116}, "sites": [["Cu", "4b", 0.248, 0.1717, 0], ["Zn", "2a", 0, 0.3483, 0.4908], ["Si", "2a", 0, 0.6702, 0.9897], ["S", "2a", 0, 0.3553, 0.8738], ["S", "2a", 0, 0.6804, 0.3405], ["S", "4b", 0.2371, 0.8341, 0.8712]], "relaxed_in": "r²SCAN", "starting_structure": "a measured one from the Crystallography Open Database"}, "notes_on_the_results": {"notes": ["Band gap with the coupling: 1.79 eV, direct, at Γ, against 1.79 eV without it.", "Without the coupling, neither edge is a threefold level that lies clear of the other bands, so no split-off energy is given.", "Spins at the valence edge: the band's two branches lie within 1 meV of each other. Near Γ they part by 2αk, with a linear coefficient α of 0.07 eV Å along [1 0 0], under 0.05 along [0 1 0], and next to nothing at right angles to both. The spins mix Rashba's pattern with Dresselhaus's. Their component along any one axis makes up at most 86% of their squared length, with each direction of k weighted by its splitting squared. Rashba's pattern makes up 85% of the spins' squared length, with the same weights.", "Spins at the conduction edge: the band's two branches lie within 1 meV of each other. Near Γ they have no splitting that is linear in k, or one with a coefficient under 0.05 eV Å. The fit gives about 0.020, which is too small for this tool to resolve."]}, "run_times": {"this_calculation": ["r²SCAN+SOC single point with band energies (16 atoms, 36 k-points, with a search for the band edges over many further k-points): 44 s on 16 vCPUs (AMD EPYC)."]}}